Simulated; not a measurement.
{"formula": "Y2CoGe3", "space_group": "Pmm2", "property": "relaxed structure and formation energy", "method": {"name": "r²SCAN", "program": "dft", "known_error": "On magnetic metals in our tests, it missed measured formation enthalpies by 0.08 eV per atom and volumes by 2% on average. Its competing phases and elements may have used any of our builds. Put on one zero, their energies agreed within 0.13 meV per atom in nine of ten, but about one magnetic run in fifty ended in another state."}, "notes": ["A learned potential took the relaxation's first steps, and DFT finished it. No distortion of lower symmetry was looked for, except any that an order of spins or orbitals brings, so the crystal may be unstable against one.", "The hull is built from a list of measured and predicted phases of these elements, in the same method. Most of those were relaxed by a learned potential and then loosely by DFT, which in a few left the potential's cell as it was.", "In our tests the cohesive energies of 22 transition metals missed by 0.4 eV per atom on average, and a compound carries its elements' errors in proportion.", "The states at the Fermi level are averaged over about 0.1 eV.", "A label such as Y1 counts that element's sites, in the structure's order.", "The formation energy is relative to hcp Y (ferromagnetic in r²SCAN, unlike the real metal; the moments lower that metal by about 40 meV per Y atom), ferromagnetic fcc Co (lower in r²SCAN than its usual form) and diamond Ge.", "Our list of phases has no other structure of this formula, so none was compared.", "r²SCAN puts the magnetic metals Cr, Fe and Co too low in energy beside many of their compounds, so one that has been made can seem unstable, most of all where that element is among its competing phases. In our tests, the formation energies of CoSb, Co₂P, Zr₂Co, HfCo₂, FeGe, FeSi and Cr₃Si lay about 0.1 to 0.2 eV per atom above measured ones, but those of Pt's alloys with Cr or Fe (CrPt₃, FePt, FePt₃ and Fe₃Pt) lay about as far below.", "r²SCAN can give a metal moments that are too large, or that the real one lacks, and can choose the wrong order."], "values": {"formation_energy_eV_per_atom": -0.653, "energy_above_hull_meV_per_atom": 86, "cohesive_energy_eV_per_atom": 4.75, "band_gap_eV": 0.0, "states_at_fermi_level_per_eV_per_atom": 0.34, "unenhanced_sommerfeld_coefficient_mJ_per_K2_per_mol_of_atoms": 0.81, "density_g_per_cm3": 6.35, "volume_Å3_per_atom": 19.82, "magnetic_order": "antiferromagnetic", "kind_of_order_is_decided_in_this_method": true, "net_moment_μB_per_formula_unit": 0.0, "dimensions_of_bonding": 3, "is_polar": true, "nearest_neighbours_Å": {"Co–Ge": 2.28, "Ge–Ge": 2.48, "Y–Co": 2.95, "Y–Ge": 2.98}, "neighbours": {"Y1": "2 Co at 2.95 Å and 10 Ge (4 at 3.15, 4 at 3.17 and 2 at 3.25 Å)", "Y2": "8 Ge (2 at 2.98, 4 at 3.07 and 2 at 3.09 Å) and 4 Co at 3.19 Å", "Co": "3 Ge (2 at 2.28 and 1 at 2.31 Å) and 6 Y (2 at 2.95 and 4 at 3.19 Å)", "Ge1": "1 Co at 2.31 Å, 2 Ge at 2.50 Å and 6 Y (4 at 3.07 and 2 at 3.25 Å)", "Ge2": "2 Co at 2.28 Å, 1 Ge at 2.48 Å and 6 Y (2 at 2.98 and 4 at 3.17 Å)", "Ge3": "3 Ge (1 at 2.48 and 2 at 2.50 Å) and 6 Y (2 at 3.09 and 4 at 3.15 Å)"}, "lowest_mixture_of_other_formulas": [{"formula": "YGe", "space_group": "Cmcm", "share_of_atoms": 0.333, "formation_energy_eV_per_atom": -0.977, "structure_is_from": "the Materials Project"}, {"formula": "Y3CoGe6", "space_group": "Cmcm", "share_of_atoms": 0.333, "formation_energy_eV_per_atom": -0.683, "structure_is_from": "our own calculations"}, {"formula": "YCo2Ge2", "space_group": "I4/mmm", "share_of_atoms": 0.333, "formation_energy_eV_per_atom": -0.557, "structure_is_from": "the Materials Project"}], "energy_above_that_mixture_meV_per_atom": 86}, "structure": {"cell": {"a": 4.019, "b": 4.205, "c": 7.034}, "sites": [["Y", "1a", 0, 0, 0], ["Y", "1b", 0, 0.5, 0.4946], ["Co", "1c", 0.5, 0, 0.3078], ["Ge", "1c", 0.5, 0, 0.6363], ["Ge", "1d", 0.5, 0.5, 0.1809], ["Ge", "1d", 0.5, 0.5, 0.8284]], "relaxed_in": "r²SCAN", "before_relaxation": {"source": "a calculated one from the Alexandria database", "space_group": "Pmm2", "cell": {"a": 4.04, "b": 4.208, "c": 7.082}, "sites": [["Y", "1a", 0, 0, 0], ["Y", "1b", 0, 0.5, 0.481], ["Co", "1c", 0.5, 0, 0.2997], ["Ge", "1c", 0.5, 0, 0.6234], ["Ge", "1d", 0.5, 0.5, 0.1724], ["Ge", "1d", 0.5, 0.5, 0.8194]]}}, "notes_on_the_results": {"notes": ["Against the structure on which the magnetic orders were first compared, the lowest one's relaxation shifts atoms by up to 0.06 Å."]}, "run_times": {"relaxation_and_ground_state": ["The learned potential PET-OMat, first guess at the structure, which DFT may not use (6 atoms): 12 s on 4 vCPUs (AMD EPYC).", "r²SCAN single point, 15 runs: from 16 s (6 atoms, 72 k-points, spin-polarised) to 84 s (6 atoms, 720 k-points, spin-polarised) on 4 vCPUs (Intel Xeon), summing to 14 min.", "r²SCAN single point, 2 runs (12 atoms, 360 k-points, spin-polarised): 42 to 71 s each on 16 vCPUs (Intel Xeon).", "r²SCAN relaxation, 6 runs (spin-polarised): from 14 s (6 atoms, 336 k-points, 4 steps) to 43 s (6 atoms, 720 k-points, 4 steps) on 16 vCPUs, summing to 2.9 min.", "r²SCAN single point with band energies (12 atoms, 360 k-points, bands at 190 k-points, spin-polarised): 44 s on 16 vCPUs (AMD EPYC).", "Together these used 2.4 vCPU-hours."]}}